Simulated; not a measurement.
{"formula": "Cu3Ag2In8", "space_group": "Cmmm", "property": "optical response and colour of a metal", "method": {"name": "r²SCAN", "program": "dft", "known_error": "In our tests on 21 metals, its reflectance near 633 nm missed the measured one by 4 percentage points in the median, but by 19 to 28 in copper, TiN and AuAl₂, and in an earlier test by 38 in VN."}, "notes": ["The spectrum is that of independent particles, without local fields or spin–orbit coupling. The free electrons' damping isn't calculated, but taken as 0.1 eV. The transitions between bands are smeared by 0.1 eV, and their lifetimes, which would smooth peaks and dips, are left out.", "A reflectance is a flat surface's at normal incidence, and the colour is that of its mirror reflection in daylight. They and ε are means over polarisations. The film is free-standing and has that mean ε, and the sunlight is AM1.5G. The sphere is far smaller than the wavelength, and a value for a range is a mean over photon energy.", "r²SCAN puts the filled d bands of Cu too high, so any transitions from them begin too low, in a true metal by some tenths of an eV.", "The lowest plasmon is taken as the first energy at which ε₁ rises through zero with an ε₂ under 2, or under 5 if that zero is sharp. The strongest peak of energy loss can lie far higher. Over 8 eV ε₁ often grazes zero, so the plasmon can be many eV wide, and another zero could have counted. Its energy hasn't been tested against measurement."], "values": {"unscreened_plasma_energy_of_free_electrons_eV": 6.73, "least_unscreened_plasma_energy_over_polarisations_eV": 6.32, "polarisation_of_plasmon_and_onset": "none, as they are those of the mean ε", "lowest_plasmon_eV": 11.36, "interband_onset_eV": null, "reflectance_percent": {"450 nm": 81, "550 nm": 82, "633 nm": 81, "650 nm": 80}, "permittivity_at_633_nm": {"ε1": -30, "ε2": 24}, "interband_ε2": {"0.5 eV": 116, "0.75 eV": 46, "1 eV": 41, "1.25 eV": 45, "1.5 eV": 38, "2 eV": 22, "3 eV": 6.1, "5 eV": 3.2}, "plasmonic_quality_−ε1/ε2_at_633_nm": 1.2, "colour_CIELAB": {"L*": 93, "a*": -1, "b*": 0, "C*": 1}, "sunlight_absorbed_by_an_opaque_piece_percent": 19, "daylight_through_a_10_nm_film_percent": 16, "width_of_hyperbolic_range_eV": 0.0, "absorption_of_a_small_sphere_in_water_um2_per_um3": {"400 to 700 nm": 8.2, "700 to 1350 nm": 2.3}, "mean_interband_ε2_from_800_to_2500_nm": 49}, "structure": {"cell": {"a": 9.059, "b": 13.321, "c": 4.545}, "sites": [["Cu", "2a", 0, 0, 0], ["Cu", "4h", 0.247, 0, 0.5], ["Ag", "4i", 0, 0.2513, 0], ["In", "4j", 0, 0.1247, 0.5], ["In", "4j", 0, 0.3838, 0.5], ["In", "8p", 0.2448, 0.3801, 0]], "relaxed_in": "r²SCAN", "starting_structure": "a calculated one from the Alexandria database"}, "ground_state": {"method": "r²SCAN", "program": "dft", "energy_above_hull_meV_per_atom": 73, "magnetic_order": "none"}, "notes_on_the_results": {"notes": ["The free electrons' plasma energy is 6.73 eV (6.9 along a, 6.3 along b and 7.0 along c). With the transitions between bands, the lowest plasmon lies at 11.36 eV, where the mean ε₁ rises through zero and ε₂, with the free electrons' part, is 0.69.", "The mean ε₂ of the transitions between bands is already over 1 at 0.3 eV, the lowest energy that is looked at, so no onset is given. A clear window, in which it stays under 1 just above the plasmon, is looked for only where the plasmon lies under 5 eV.", "The absorption of a small sphere of it in water has no strong, clear peak between 0.5 and 5 eV, but rises to 161 μm² per μm³ by 5 eV. The sphere's plasmon needs ε₁ near −3.5 and a small ε₂.", "The remaining notes are on the crystal's structure and ground state.", "The crystal's relaxation began in space group P2/m with 13 atoms in the primitive cell, and ended within 0.03 Å of the higher symmetry of space group Cmmm."]}, "run_times": {"this_property": ["r²SCAN single point with independent-particle optics (13 atoms, 240 k-points, 120-point k-mesh for the optics, 180 bands, k·p interpolation between the k-points): 2.7 min on 16 vCPUs (Intel Xeon)."]}}